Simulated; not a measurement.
{"formula": "NbS3", "space_group": "P-1", "property": "point defect", "of": {"defect": "F on S's site", "site": ["S", "2i", 0.0352, 0.133, 0.837]}, "method": {"name": "r²SCAN+rVV10 supercell at one k-point, searched from several starting structures in PBEsol, corrected for its size, and set against HSE06's band edges", "program": "VASP 6.6.1, with our DFT code for the band edges and the permittivity, and pydefect 0.10.1 for the correction", "known_error": "Twenty donors' levels were 0.15 eV from measured ones on average, but the seven deeper than 0.1 eV were 0.4 off and the worst 1.4; formation energies were 0.5 eV off for Schottky and Frenkel pairs, nearly all in halides, and a like calculation of neutral oxygen vacancies was 0.8 eV off."}, "notes": ["F₂ is taken as no richer than at 1000 K and 1 bar, and all else is at 0 K.", "Each charge's spin was chosen at a k-point that splits degenerate levels, and in PBEsol unless another came close there, so a higher one may be the true one. Only the nearest neighbours are listed, so longer bonds may be left out."], "caution": "Some of these results are doubtful; see the notes after them.", "structure": {"cell": {"a": 4.995, "b": 6.755, "c": 9.184, "alpha": 90.07, "beta": 97.19, "gamma": 90.02}, "sites": [["Nb", "2i", 0.2137, 0.0973, 0.3447], ["Nb", "2i", 0.2166, 0.6492, 0.3537], ["S", "2i", 0.0244, 0.6229, 0.8127], ["S", "2i", 0.0352, 0.133, 0.837], ["S", "2i", 0.26, 0.3661, 0.544], ["S", "2i", 0.2651, 0.8856, 0.5633], ["S", "2i", 0.3661, 0.8678, 0.1564], ["S", "2i", 0.3779, 0.3764, 0.1857]], "relaxed_in": "r²SCAN+rVV10", "starting_structure": "a calculated one from the Materials Project"}, "values": {"host_band_gap_eV": 1.09, "stable_charges": [1, 0, -1], "transition_levels": [{"charges": "+1/0", "above_valence_band_eV": 0.43, "below_conduction_band_eV": 0.66}, {"charges": "0/-1", "above_valence_band_eV": 0.78, "below_conduction_band_eV": 0.31}], "formation_energy_with_fermi_level_at_valence_band_top_eV": {"+1": 0.55, "0": 0.98, "-1": 1.76}, "formation_energy_with_fermi_level_in_mid_gap_eV": 0.98, "growth_for_these_energies": {"favours_the_defect": "most", "chemical_potentials_from_elements_at_0_K_eV": {"F": -3.35, "S": -0.13}, "in_equilibrium_with": ["solid NbS₂ from the Materials Project", "solid NbF₅ from the Materials Project"]}, "unpaired_electrons": {"+1": null, "0": 1, "-1": 0}}, "ground_state": {"method": "r²SCAN+rVV10", "program": "our DFT code", "energy_above_hull_meV_per_atom": 21, "magnetic_order": "none"}, "notes_on_the_results": {"notes": ["Charges from +1 to −1 were calculated, in a supercell of 64 atoms whose images lie 11.4 Å apart. There, at one mean-value k-point, away from Γ, VASP relaxed 13 defect structures with PBEsol, and then, with r²SCAN+rVV10, the best at each charge that the defect held. A relaxation stops, often at its first step in the second functional, once it is predicted to gain under 4 meV more in the first or 8 meV in the second, and that gain is counted. One that runs out of steps may have up to 50 meV left. The size correction (after Kumagai and Oba) uses a static permittivity of 6.5 to 13.2 by axis. Of three sites it is on the one that is lowest at a charge of +1, by 0.08 and 1.01 eV in PBEsol. Its other charges were started only there, and on another site its levels may differ. Of the six sites that S has, only three were calculated.", "Aligned by the mean electrostatic potential, HSE06's valence-band top lies 0.36 eV below r²SCAN+rVV10's, and its conduction-band bottom 0.28 eV above r²SCAN+rVV10's, whose gap is 0.45 eV with the supercell's settings. Unless it is said below, a deep level stays put while those edges move, so its depth changes by that edge's shift.", "At a charge of +1, with two unpaired electrons and 80% of the atoms' spin on six Nb, it has 2 Nb at 2.21 Å and 1 S at 2.62 Å, where S had 1 S at 2.01 Å, and lies 0.8 Å off the site. At a charge of 0, with one unpaired electron and 73% of the atoms' spin on two Nb, it has 2 Nb at 2.21 Å and 2 S at 2.61 to 2.69 Å, where S had 1 S at 2.01 Å, and lies 0.8 Å off the site. At a charge of −1, it has 2 Nb at 2.20 Å and 2 S at 2.66 Å, where S had 1 S at 2.01 Å, and lies 0.7 Å off the site.", "At a charge of +1 the defect can capture an electron from the conduction-band bottom, which frees 0.66 eV. Its luminescence isn't settled, since with the atoms held the charge of 0 didn't stay on the defect, so these numbers are only for information. The atoms then move, by 1.9 amu^½ Å in mass-weighted distance, and give 0.26 eV to phonons, so the emission peaks at 0.40 eV. By the forces that set off that motion, the phonons' mean energy is 24 meV, and so the Huang–Rhys factor is 11. That makes the band 0.18 eV wide at half its height in the cold, and 0.28 eV at 300 K. The two states' parabolas cross 0.16 eV up, which is the classical barrier to capture without light. Any error in HSE06's gap passes into these energies.", "The spin isn't settled, since with no unpaired electrons the charge of +1 lies only about 0.08 eV higher than with two.", "The remaining notes are on the crystal's structure and ground state.", "The crystal lies 21 meV per atom above another structure of this formula, one from the Materials Project in space group P2_1/m.", "In r²SCAN+rVV10, a gap as narrow as this crystal's is often half the real one, or less."]}, "run_times": {"this_property": ["Our DFT code, r²SCAN single point, 2 runs (16 atoms): 10 s (36 k-points) and 17 s (128 k-points) on 4 vCPUs.", "Our DFT code, r²SCAN single point with band energies, 2 runs (16 atoms, 84 k-points): 8 s (bands at 76 k-points) and 23 s (bands at 230 k-points) on 16 vCPUs.", "Our DFT code, r²SCAN single point with band energies, 3 runs (16 atoms): from 12 s (84 k-points, bands at 30 k-points) to 19 s (84 k-points, bands at 15 k-points) on 4 vCPUs, summing to 49 s.", "Our DFT code, HSE06 single point with band energies (16 atoms, 64 k-points, bands at 5 k-points): 87 s on 32 vCPUs (AMD EPYC).", "Our DFT code, r²SCAN DFPT Γ-point phonons, permittivity and Born charges with their ground state (16 atoms, 128 k-points, further k-points of its own for the field's response): 3.3 min on 16 vCPUs (AMD EPYC).", "pydefect, finite-size charge corrections, 15 runs: 2 s each on 4 vCPUs, summing to 30 s.", "Its runs, timed or not, include those on the perfect crystal, and any on an element, but not those behind its hull of competing phases."]}}